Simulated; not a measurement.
{"formula": "BaSr3Ca2Mo2O12", "space_group": "R3m", "property": "elastic stiffness", "method": {"name": "r²SCAN, from the stresses under small strains with the atoms relaxed, at 0 K", "program": "dft", "known_error": "In our tests of r²SCAN on semiconductors and insulators without moments, the bulk modulus was typically 6% from the measured one (167 crystals), and the shear modulus 4%, mostly too high (57)."}, "notes": ["The remaining notes are on the crystal's structure and ground state.", "The gap in r²SCAN is typically 20 to 30% too narrow, by our tests."], "caution": "Some of these results are doubtful; see the notes after them.", "values": {"bulk_modulus_GPa": null, "shear_modulus_GPa": null, "young_modulus_GPa": null, "poisson_ratio": null, "elastically_stable": null, "elastic_constants_GPa": null, "density_g_per_cm3": 5.03}, "structure": {"cell": {"a": 5.842, "c": 28.94}, "sites": [["Ba", "3a", 0, 0, -0.0011], ["Sr", "3a", 0, 0, 0.2416], ["Sr", "3a", 0, 0, 0.4948], ["Sr", "3a", 0, 0, 0.7472], ["Ca", "3a", 0, 0, 0.1242], ["Ca", "3a", 0, 0, 0.6242], ["Mo", "3a", 0, 0, 0.3753], ["Mo", "3a", 0, 0, 0.8747], ["O", "9b", 0.1568, 0.8432, 0.3394], ["O", "9b", 0.1559, 0.8441, 0.8376], ["O", "9b", 0.1798, 0.8202, 0.58], ["O", "9b", 0.1822, 0.8178, 0.0823]], "relaxed_in": "r²SCAN", "starting_structure": "a calculated one from the Materials Project"}, "ground_state": {"method": "r²SCAN", "program": "dft", "energy_above_hull_meV_per_atom": 52, "magnetic_order": "none"}, "notes_on_the_results": {"notes": ["A strain of about 1% moves atoms by up to 0.58 Å, and that cell ends about 34 meV per atom below the relaxed crystal. So the crystal is unstable, or only a small barrier keeps it from a lower structure, and there are no reliable elastic constants. Atoms of the site O1, counting that element's sites in the structure's order, move furthest, one of them roughly along [121], under the strain ε₁ = +1% (x along a and y in the plane of a and b).", "A linear fit to the stresses all the same gives, in GPa, C₁₁ = 205, C₁₂ = 158, C₁₃ = 70.9, C₃₃ = 81.9, C₄₄ = 36.1, C₁₄ = 39.7 (atoms relaxed under strains of about 1%, x along a and y in the plane of a and b). By those the crystal would be mechanically unstable, but such a fit can't show that it is. These numbers may be far off, and don't count as results.", "That fit includes the lower structure's stress, so its numbers aren't this crystal's."]}, "run_times": {"this_property": ["r²SCAN relaxation in a fixed cell for the elastic constants, 4 runs (20 atoms, 64 k-points): from 22 s (9 steps) to 40 s (10 steps) on 16 vCPUs (AMD EPYC), summing to 2.3 min."]}}